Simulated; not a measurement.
{"series": "Capture at the levels of N_O in monoclinic ZrO₂", "what_changes": "the charge", "about": "These values are gathered from the members' own records, and the series may have further members that aren't given here. A pair of members is compared in the methods that have both. The methods disagree on it if two put it in opposite orders, each by more than any stated margin, and it's otherwise too close to tell if one is within that margin. Signs are counted likewise. A percentage is null where the mean size is within the margin. Agreement between methods doesn't show that they're right.", "quantities": [{"quantity": "the level above the valence band, in eV", "methods_and_checks": ["DFT, in supercells of 120 to 224 sites, with the screened hybrid HSE06, r²SCAN with 1/ε∞ of exact exchange (DD-r²SCAN), the middle-range hybrid HISS and plain r²SCAN. Each has its own band edges and its own curves, along the line between the two charges' minima. A small v is a vacancy. HSE06's levels passed their lab check, missing 55 measured ones, mostly in Si, Ge and GaN, by 0.13 eV on average (10% of the gap), while HISS's and r²SCAN's failed it. HSE06's differences within a host missed by 0.14 eV, nearly their own mean size, its only three in oxides were about 0.4 eV too shallow, and no gate oxide or silicon nitride was checked."], "members": [{"member": "(+5/+4)", "note": "It lies on site 2 of O's 2 kinds (3 Zr at a mean 2.09 Å in the crystal). Its own record has further notes. In N_O(+5), N has left its site. In N_O(+4), N has left its site.", "HSE06": 0.88, "DD-r²SCAN": 1.03, "HISS": 1.19, "r²SCAN": 0.11}, {"member": "(+1/0)", "note": "It lies on site 2 of O's 2 kinds (3 Zr at a mean 2.09 Å in the crystal). +1 is never the stable charge. 0 is never the stable charge. Its own record has further notes.", "HSE06": 2.02, "DD-r²SCAN": 2.12, "HISS": 2.42, "r²SCAN": 1.05}], "agreement": {"margin": 0.03, "all methods": {"on_each_member's_sign": {"agree": 2, "disagree": 0}, "on_each_pair's_order": {"disagree": 0}}, "DD-r²SCAN against HSE06": {"on_each_member's_sign": {"agree": 2, "disagree": 0}, "on_each_pair's_order": {"disagree": 0}, "mean_difference": 0.125, "mean_absolute_difference_as_percent_of_the_mean_size": 8.6, "mean_absolute_difference_in_changes_between_members_as_percent_of_their_mean_size": 4.4}, "HISS against HSE06": {"on_each_member's_sign": {"agree": 2, "disagree": 0}, "on_each_pair's_order": {"disagree": 0}, "mean_difference": 0.355, "mean_absolute_difference_as_percent_of_the_mean_size": 24.5, "mean_absolute_difference_in_changes_between_members_as_percent_of_their_mean_size": 7.9}, "r²SCAN against HSE06": {"on_each_member's_sign": {"agree": 2, "disagree": 0}, "on_each_pair's_order": {"disagree": 0}, "mean_difference": -0.87, "mean_absolute_difference_as_percent_of_the_mean_size": 60.0, "mean_absolute_difference_in_changes_between_members_as_percent_of_their_mean_size": 17.5}}}, {"quantity": "the mean of the two charges' relaxation energies, in eV", "methods_and_checks": ["DFT, in supercells of 120 to 224 sites, with the screened hybrid HSE06, r²SCAN with 1/ε∞ of exact exchange (DD-r²SCAN), the middle-range hybrid HISS and plain r²SCAN. Each has its own band edges and its own curves, along the line between the two charges' minima. A small v is a vacancy. These missed their lab check: 20 in HSE06, mostly in GaN, were too large by 0.17 eV on average (53% of their mean), as an offset and not a factor, though changes within a host were good to 28%."], "members": [{"member": "(+5/+4)", "note": "It lies on site 2 of O's 2 kinds (3 Zr at a mean 2.09 Å in the crystal). Its own record has further notes. In N_O(+5), N has left its site. In N_O(+4), N has left its site.", "HSE06": 1.39, "DD-r²SCAN": 1.43, "HISS": 1.54, "r²SCAN": 1.15}, {"member": "(+1/0)", "note": "It lies on site 2 of O's 2 kinds (3 Zr at a mean 2.09 Å in the crystal). +1 is never the stable charge. 0 is never the stable charge. Its own record has further notes. HSE06's, DD-r²SCAN's, HISS's and r²SCAN's rest on an extended curve.", "HSE06": 3.08, "DD-r²SCAN": 3.25, "HISS": 3.64, "r²SCAN": 2.66}], "agreement": {"margin": 0.03, "all methods": {"on_each_member's_sign": {"agree": 2, "disagree": 0}, "on_each_pair's_order": {"disagree": 0}}, "DD-r²SCAN against HSE06": {"on_each_member's_sign": {"agree": 2, "disagree": 0}, "on_each_pair's_order": {"disagree": 0}, "mean_difference": 0.105, "mean_absolute_difference_as_percent_of_the_mean_size": 4.7, "mean_absolute_difference_in_changes_between_members_as_percent_of_their_mean_size": 7.7}, "HISS against HSE06": {"on_each_member's_sign": {"agree": 2, "disagree": 0}, "on_each_pair's_order": {"disagree": 0}, "mean_difference": 0.355, "mean_absolute_difference_as_percent_of_the_mean_size": 15.9, "mean_absolute_difference_in_changes_between_members_as_percent_of_their_mean_size": 24.3}, "r²SCAN against HSE06": {"on_each_member's_sign": {"agree": 2, "disagree": 0}, "on_each_pair's_order": {"disagree": 0}, "mean_difference": -0.33, "mean_absolute_difference_as_percent_of_the_mean_size": 14.8, "mean_absolute_difference_in_changes_between_members_as_percent_of_their_mean_size": 10.7}}}, {"quantity": "the classical barrier to capturing an electron, in eV, where the level is in the gap and the curves give one under 2.5", "methods_and_checks": ["DFT, in supercells of 120 to 224 sites, with the screened hybrid HSE06, r²SCAN with 1/ε∞ of exact exchange (DD-r²SCAN), the middle-range hybrid HISS and plain r²SCAN. Each has its own band edges and its own curves, along the line between the two charges' minima. A small v is a vacancy. These missed their lab check: half of 16 in HSE06 were 0.12 to 2.3 eV where the measured activation energy is under 0.09, so a high one doesn't show that the real capture is slow."], "members": [{"member": "(+5/+4)", "note": "It lies on site 2 of O's 2 kinds (3 Zr at a mean 2.09 Å in the crystal). Its own record has further notes. In N_O(+5), N has left its site. In N_O(+4), N has left its site. r²SCAN's rests on an extended curve."}, {"member": "(+1/0)", "note": "It lies on site 2 of O's 2 kinds (3 Zr at a mean 2.09 Å in the crystal). +1 is never the stable charge. 0 is never the stable charge. Its own record has further notes. HSE06's, DD-r²SCAN's, HISS's and r²SCAN's rest on an extended curve.", "HSE06": 0.04, "DD-r²SCAN": 0.01, "r²SCAN": 0.05}]}, {"quantity": "the classical barrier to capturing a hole, in eV, where the level is in the gap and the curves give one under 2.5", "methods_and_checks": ["DFT, in supercells of 120 to 224 sites, with the screened hybrid HSE06, r²SCAN with 1/ε∞ of exact exchange (DD-r²SCAN), the middle-range hybrid HISS and plain r²SCAN. Each has its own band edges and its own curves, along the line between the two charges' minima. A small v is a vacancy. These missed their lab check: half of 16 in HSE06 were 0.12 to 2.3 eV where the measured activation energy is under 0.09, so a high one doesn't show that the real capture is slow."], "members": [{"member": "(+5/+4)", "note": "It lies on site 2 of O's 2 kinds (3 Zr at a mean 2.09 Å in the crystal). Its own record has further notes. In N_O(+5), N has left its site. In N_O(+4), N has left its site.", "HSE06": 0.05, "DD-r²SCAN": 0.03, "HISS": 0.02}, {"member": "(+1/0)", "note": "It lies on site 2 of O's 2 kinds (3 Zr at a mean 2.09 Å in the crystal). +1 is never the stable charge. 0 is never the stable charge. Its own record has further notes.", "DD-r²SCAN": 0.06, "HISS": 0.05}]}]}